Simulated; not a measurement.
{"formula": "LaF3", "space_group": "Pmmn", "property": "dielectric response", "method": {"name": "r²SCAN perturbation theory, at 0 K", "program": "dft", "known_error": "In our tests against measurements, in r²SCAN, electronic permittivities of main-group and closed-shell compounds were typically 4% too high (65 crystals), and static ones from 20 to 40 were 16% off (20, mostly measured at room temperature)."}, "notes": ["The indices and the reflectance, at normal incidence, hold well below the gap and above the vibrations, and the polarisability is by Clausius and Mossotti's relation. A single permittivity is a mean over directions, and the single index and the reflectance follow from the mean electronic permittivity. The principal indices are listed lowest first, and the birefringence is their spread.", "Tensors have x along a and y in the plane of a and b, and a Born tensor is that of the atom at its site's listed position, with a row for each direction of the field. An element's sites are numbered in the structure's order.", "The listed frequencies are harmonic, at Γ and transverse, with each degenerate set given once. Stability away from Γ wasn't calculated.", "The remaining notes are on the crystal's structure and ground state.", "The gap of a halide in r²SCAN is typically 25 to 35% too narrow, by our tests."], "caution": "The crystal's structure or ground state is in some doubt; see the notes after the results.", "values": {"static_permittivity": 20.9, "electronic_permittivity": 2.98, "ionic_permittivity": 17.9, "refractive_index": 1.72, "principal_refractive_indices": [1.707, 1.722, 1.746], "birefringence": 0.039, "reflectance_below_the_gap": 0.071, "electronic_polarisability_Å3_per_formula_unit": 4.8, "static_permittivity_tensor": [[18.5, 0, 0], [0, 23.5, 0], [0, 0, 20.6]], "electronic_permittivity_tensor": [[3.05, 0, 0], [0, 2.96, 0], [0, 0, 2.91]], "born_charges_e": [{"site": "La", "mean": 4.21, "tensor": [[4.43, 0, 0], [0, 4.14, 0], [0, 0, 4.05]]}, {"site": "F1", "mean": -1.39, "tensor": [[-1.41, 0, 0], [0, -1.59, 0], [0, 0, -1.17]]}, {"site": "F2", "mean": -1.41, "tensor": [[-1.51, 0, 0], [0, -1.28, 0.35], [0, 0.26, -1.44]]}], "infrared_active_frequencies_cm-1": [135, 144, 173, 184, 302, 313, 348, 443], "permittivity_that_each_adds": [6.2, 5.84, 5.11, 0.53, 0.05, 0.11, 0.01, 0.06], "other_optical_frequencies_cm-1": [91, 115, 133, 144, 199, 216, 224, 232, 297, 339, 362, 370, 428], "highest_polar_longitudinal_frequency_cm-1": 477}, "measured": ["Measured on LaF3 (P-3c1): refractive index 1.615 (single crystal, at 442 nm, 300 K).", "Measured on LaF3 (P-3c1): refractive index 1.601 (single crystal, at 632.8 nm, 300 K).", "Measured on LaF3 (P-3c1): refractive index 1.602 (at 546 nm).", "Measured on LaF3 (hexagonal, P-3c1): static permittivity 13."], "structure": {"origin_choice": 2, "cell": {"a": 4.149, "b": 5.262, "c": 4.642}, "sites": [["La", "2a", 0.25, 0.25, 0.224], ["F", "2b", 0.25, 0.75, 0.116], ["F", "4e", 0.25, 0.0031, 0.6715]], "relaxed_in": "r²SCAN", "starting_structure": "a calculated one from the Materials Project"}, "ground_state": {"method": "r²SCAN", "program": "dft", "energy_above_hull_meV_per_atom": 95, "magnetic_order": "none"}, "notes_on_the_results": {"notes": ["Of the 17.9 that the ions add to the mean permittivity, 6.20 comes from the vibration at 135 cm⁻¹ (kinetic energy 74% F and 26% La), 5.84 from that at 144 cm⁻¹ (72% F and 28% La) and 5.11 from that at 173 cm⁻¹ (72% F and 28% La). The polar vibrations' mean frequency, weighted by what each adds and taken over inverse squares, is 149 cm⁻¹.", "The lowest optical vibration's kinetic energy is 85% F and 15% La, and the highest one's 99% F.", "The structure's symmetry forbids piezoelectricity.", "The remaining notes are on the crystal's structure and ground state.", "The crystal lies 95 meV per atom above another structure of this formula, a measured one (COD 9017319) in space group P-3c1."]}, "run_times": {"this_property": ["r²SCAN DFPT Γ-point phonons, permittivity and Born charges with their ground state (8 atoms, 96 k-points, further k-points of its own for the field's response): 9 s on 16 vCPUs (AMD EPYC)."]}}